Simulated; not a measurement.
{"formula": "Ti2CuAl3", "space_group": "R-3m", "property": "electric field gradients and quadrupole couplings", "method": {"name": "r²SCAN", "program": "dft", "known_error": "In our tests on 74 crystals, none a known magnet or with a U, 83 quadrupole couplings lay typically 10% from the measured ones, but small ones can be far off, and in four salts with nearly degenerate d orbitals Fe's Mössbauer splittings were mostly 1.6 to 3 times too large."}, "notes": ["The gradients are for atoms at rest. Vzz is the tensor's principal value of largest size. A coupling is the size of eQVzz/h, for the isotope's tabulated quadrupole moment Q (Stone, IAEA, INDC(NDS)-0833, 2021).", "The gradients are those of the magnetic state, whose order, uneven filling of the orbitals or slight distortion can give a site a gradient or an asymmetry that the structure's symmetry forbids. Where it makes a site's atoms differ, the largest is given. An NQR line leaves out the hyperfine field of that order, which would split it.", "The remaining notes are on the crystal's structure and ground state.", "r²SCAN can give a metal moments that are too large, or that the real one lacks, and can choose the wrong order."], "caution": "Some of these results are doubtful; see the notes after them.", "values": {"sites": {"Ti": {"Vzz_1e21_V_per_m2": -0.7, "asymmetry": 0.0, "isotope": "49Ti", "quadrupole_coupling_size_MHz": 4.17, "highest_NQR_line_MHz": 0.893}, "Cu": {"Vzz_1e21_V_per_m2": 1.59, "asymmetry": 0.0, "Vzz_axis": "along c", "isotope": "63Cu", "quadrupole_coupling_size_MHz": 8.46, "highest_NQR_line_MHz": 4.23}, "Al": {"Vzz_1e21_V_per_m2": -0.61, "asymmetry": 0.54, "isotope": "27Al", "quadrupole_coupling_size_MHz": 2.16, "highest_NQR_line_MHz": 0.616}}}, "structure": {"cell": {"a": 5.152, "c": 11.84}, "sites": [["Ti", "6c", 0, 0, 0.379], ["Cu", "3a", 0, 0, 0], ["Al", "9d", 0.5, 0, 0.5]], "relaxed_in": "r²SCAN", "starting_structure": "a guess, made by putting other elements into another crystal's structure, and relaxing or resizing it with learned potentials"}, "ground_state": {"method": "r²SCAN", "program": "dft", "energy_above_hull_meV_per_atom": 0, "magnetic_order": "ferromagnetic"}, "notes_on_the_results": {"notes": ["By Löwdin's projections, Cu's d orbitals hold 9.69 electrons, and dxy + dx²−y² − (dxz + dyz)/2 − dz² is +0.03, with z along the axis of Vzz. These counts move charge from anions to cations, so they compare only between sites with like neighbours, and to about 0.03 electron. A positive imbalance makes Vzz more positive, but uneven p orbitals, which aren't counted, often outweigh it.", "At Ti and Al, a coarser mesh of k-points may change the gradient by up to a quarter, or by 0.04 × 10²¹ V/m² where it is small."]}, "run_times": {"this_property": ["r²SCAN single point with electric field gradients, 2 runs (6 atoms, spin-polarised): 23 s (13×13×13 k-mesh) and 41 s (17×17×17 k-mesh) on 16 vCPUs (AMD EPYC).", "r²SCAN single point (6 atoms, 10×10×10 k-mesh, spin-polarised): 41 s on 4 vCPUs (AMD EPYC).", "Together these used 20 vCPU-minutes."]}}